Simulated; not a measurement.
{"formula": "KRuCl6", "space_group": "R-3", "property": "magnetic ground state among collinear orders", "method": {"name": "r²SCAN+rVV10", "program": "dft", "known_error": "On insulators without a U in our tests, it told rightly whether a magnet has a net moment or is an antiferromagnet in 124 of 135, missed measured ordered moments by 0.4 μB on average, and gave an order to 9 of 22 that really have none. Its competing phases and elements may have used any of our builds. Put on one zero, their energies agreed within 0.13 meV per atom in nine of ten, but about one magnetic run in fifty ended in another state."}, "notes": ["The moments are spins alone, and a site's is that within a sphere whose radius is about 0.4 of its atom's shortest bond. That holds only a third to three quarters of a 4d or 5d ion's spin.", "Without a U, the gap in r²SCAN+rVV10 of a compound with moments on an open d shell can be several times too narrow."], "caution": "Some of these results are doubtful; see the notes after them.", "values": {"magnetic_order": "antiferromagnetic", "kind_of_order_is_decided_in_this_method": true, "net_moment_μB_per_formula_unit": 0.0, "site_moments_μB": {"Ru": [1.73, -1.73], "Cl": [0.09, -0.09]}, "list_of_orders": [{"order": "the ground state's order (spins opposed in all of the Ru–Ru pairs at 5.95 Å)", "energy_meV_per_magnetic_atom": -35}, {"order": "spins opposed in 2/3 of the Ru–Ru pairs at 5.95 Å", "energy_meV_per_magnetic_atom": -24}, {"order": "spins opposed in 1/3 of the Ru–Ru pairs at 5.95 Å", "energy_meV_per_magnetic_atom": -12.5}, {"order": "parallel spins", "energy_meV_per_magnetic_atom": 0}]}, "structure": {"cell": {"a": 9.122, "c": 8.176}, "sites": [["K", "3a", 0, 0, 0], ["Ru", "3b", 0, 0, 0.5], ["Cl", "18f", 0.0533, 0.2264, 0.6643]], "relaxed_in": "r²SCAN+rVV10", "starting_structure": "a calculated one, made by putting other elements into a structure from the Materials Project or the Crystallography Open Database and relaxing it with the learned potential PET-OMat"}, "ground_state": {"method": "r²SCAN+rVV10", "program": "dft", "energy_above_hull_meV_per_atom": 1}, "notes_on_the_results": {"notes": ["By their coarse meshes of k-points, the list's energies can be several meV off.", "Spins are opposed in all of the Ru–Ru pairs at 5.93 Å and in none at 7.58 Å. The spins form alternating (001) layers, 2.7 Å apart.", "This is the lowest state found from eight collinear starts. The list's distances and energies, per Ru, are from rougher runs with fewer k-points, on the structure relaxed from parallel spins. With the two compared states relaxed and with the full k-points, this state lies 36 meV per Ru below parallel spins. The list leaves out the state without moments, which lies at +775.", "The ground state leaves out spin–orbit coupling, which is strong on Ru, and can change or remove the moments, and with them the order and any gap."]}}